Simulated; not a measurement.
{"material": "amorphous SiO₂/largely crystalline HfO₂ with an oxide layer of 75% Th and 25% Mg", "family": "dipole layers between amorphous silica and largely crystalline hafnia", "design": {"dopant": "Th", "codopant": "Mg", "share": 25}, "added_cations_1e14_per_cm2": {"Mg": 1.81, "Th": 5.44}, "method": "Learned potentials made this structure. NEP89 quenched the two films, and PET-MAD relaxed them, and then, with every mass set to 25 u, melted the middle of the stack at 5000 K, held it at 3200 K for 4.5 ps, cooled it to 1400 K in 9 ps and then to 100 K, and relaxed it. r²SCAN at 500 eV (PAW, Γ point, dipole correction) then relaxed it for up to 12 steps, towards 0.12 eV/Å. Atoms tagged 0 stayed where the potentials put them, and those tagged 2 moved as one body. The undoped stacks' and crystalline oxides' values were calculated beforehand in the DFT code, with the same PAW files. A threshold shift is the vacuum step of a blank, which is the same stack with a layer of HfO₂, less this stack's.", "check_against_measurements": "This method missed its check: for six elements, differences between mean shifts were 0.32 V off, where 0.25 was allowed and predicting no change gives 0.44. That supports a large change's direction, and not its size. The other quantities are unchecked. No measured shift was compared for Th.", "limits": "There is no silicon channel, gate metal or fixed charge, and the layer was put at the interface by hand. The potentials have no explicit long-range electrostatics. PET-MAD's energies favour large dipoles more than r²SCAN's do, so it probably exaggerates differences between layers. The slab's free faces can set its gap. The melt's height is fixed by an assumed volume for each oxide, which the added thickness mostly repeats.", "note": "This is one small glass. Its step scatters from glass to glass by 0.6 to 1.2 V, depending on the layer, so only the mean of many is a prediction. A state's shares are as the DFT code divides it among the atoms, and another division would give other shares.", "zero_of_the_shifts": "The blank only adds HfO₂ to HfO₂, which should shift nothing, yet its vacuum step lies 0.26 ± 0.05 V from that of the stack with no layer, for an unknown cause. So the zero of these shifts is unsure by about that much, and those from the blank were mostly more negative than the measured ones.", "threshold_shift_of_all_cells_V": {"mean": -0.426, "standard_error": 0.066, "cells": 126, "mean_from_the_stack_with_no_layer": -0.151}, "r2SCAN": {"vacuum_step_hafnia_less_silica_eV": -2.119, "slab_gap_eV": 4.118, "highest_filled_state_shares": {"O": 0.94, "Si": 0.01, "Hf": 0.01, "Mg": 0.0, "Th": 0.04}, "lowest_empty_state_shares": {"O": 0.39, "Si": 0.0, "Hf": 0.61, "Mg": 0.0, "Th": 0.0}, "threshold_shift_V": 0.175, "largest_force_left_eV_per_angstrom": 0.112, "dopants": {"Mg": {"effective_coordination_number": 4.75, "oxygen_bond_angstrom": 2.027, "share_of_its_oxygens_on_Si": 0.2, "share_of_its_oxygens_on_Hf": 0.8}, "Th": {"effective_coordination_number": 5.54, "oxygen_bond_angstrom": 2.348, "share_of_its_oxygens_on_Si": 0.5, "share_of_its_oxygens_on_Hf": 0.54}}, "Si_O_Si_bridges": 40, "oxygens_on_one_Si": 16, "O_O_bonds": 0}, "structure_from_the_learned_potentials": {"cell_angstrom": [10.5, 10.5, 30.0], "elements": "O O O O O Si Si O Si Si Si Si O O O O O O Si O O O Si O Si Si O Si Si O O O O O O Si O O O O Si O O O O Si Si Si O O O Si Si Si O O O O O O O Si O O O Si O O Si Si O O Hf Hf O Hf Hf O Hf O O O O O Hf O O O O Hf O O Hf Hf Hf Hf Hf O Hf O O Hf Hf O O O O O O O O Hf O O Hf O Hf O O O O O Hf O O Hf O O O O O Hf O O O O Hf O Hf O O O Hf O Mg O O Th O Th Th O O Th Mg Th O O O O O O Th O O O", "tags": "1110001010101101001111000100110001011100111010110101001111011100011100002121211222111211111221211111222121112222222222212111111221222111211212221111111111111111111111", "positions_angstrom": [[7.361, 0.814, 9.889], [1.361, 7.746, 10.162], [9.127, 6.284, 13.906], [3.056, 2.138, 5.601], [9.836, 2.84, 7.894], [6.588, 8.017, 8.851], [9.378, 7.065, 12.507], [6.633, 6.939, 7.647], [2.83, 8.238, 9.673], [5.746, 5.693, 7.159], [4.337, 3.558, 14.188], [9.728, 3.36, 6.34], [9.25, 9.835, 10.826], [1.809, 2.287, 14.952], [7.892, 8.933, 8.696], [10.332, 8.371, 12.752], [4.562, 0.267, 6.769], [6.863, 2.815, 7.834], [6.655, 6.731, 11.743], [0.526, 0.418, 12.372], [6.908, 1.968, 12.332], [6.293, 7.24, 10.227], [1.737, 2.535, 6.435], [1.404, 1.349, 7.511], [3.181, 6.99, 7.014], [0.842, 6.202, 10.325], [0.522, 5.616, 8.843], [4.098, 9.515, 7.635], [9.798, 9.846, 12.343], [4.509, 1.945, 14.281], [2.936, 9.624, 8.787], [5.341, 8.984, 8.524], [10.031, 4.957, 6.465], [8.759, 10.329, 13.5], [1.696, 6.51, 6.613], [1.414, 1.284, 11.336], [3.688, 8.564, 11.013], [1.171, 4.586, 13.503], [3.284, 7.019, 8.649], [5.412, 4.876, 8.52], [0.735, 3.437, 14.564], [1.644, 2.768, 11.842], [5.542, 2.656, 10.133], [1.871, 3.975, 7.204], [4.021, 9.846, 13.364], [6.883, 3.196, 6.239], [2.156, 4.227, 12.258], [3.949, 9.987, 11.752], [3.531, 8.483, 6.512], [5.737, 4.383, 14.292], [0.426, 2.668, 5.479], [2.084, 5.812, 19.823], [5.512, 3.273, 8.634], [0.095, 1.511, 8.467], [10.051, 6.179, 11.303], [5.498, 6.992, 12.841], [1.986, 5.295, 11.059], [7.205, 5.208, 11.877], [6.562, 4.777, 6.11], [5.395, 0.164, 11.397], [0.613, 1.507, 9.97], [8.477, 10.229, 9.47], [9.449, 0.382, 8.369], [4.343, 6.039, 6.434], [8.344, 2.953, 5.632], [6.305, 1.456, 10.925], [3.495, 4.261, 15.407], [3.666, 4.086, 12.78], [0.892, 5.282, 7.305], [4.426, 1.811, 6.392], [4.299, 2.592, 7.815], [5.72, 2.302, 5.544], [7.353, 1.909, 24.091], [0.302, 2.988, 20.412], [2.1, 0.766, 24.51], [0.069, 8.562, 20.38], [3.853, 1.916, 24.09], [4.11, 0.484, 19.486], [8.911, 0.577, 18.285], [2.098, 6.019, 24.518], [0.35, 3.169, 22.512], [9.1, 8.459, 24.46], [5.826, 7.437, 19.639], [2.056, 9.439, 20.824], [4.218, 2.558, 20.403], [5.605, 0.766, 24.514], [4.399, 2.878, 18.424], [6.883, 6.799, 16.998], [2.025, 1.913, 20.059], [7.464, 3.152, 20.202], [8.866, 9.918, 16.548], [0.348, 5.695, 22.703], [3.848, 7.169, 24.088], [2.168, 0.143, 18.957], [9.101, 9.827, 22.981], [6.025, 5.818, 18.528], [7.31, 8.731, 20.328], [5.638, 4.287, 20.555], [9.186, 4.022, 17.103], [8.828, 7.511, 19.797], [9.098, 6.017, 24.521], [0.35, 1.912, 24.091], [5.602, 9.83, 22.985], [6.0, 1.749, 20.428], [5.6, 6.022, 24.517], [3.378, 6.648, 20.246], [7.375, 2.101, 18.227], [2.033, 4.458, 20.756], [7.353, 0.444, 22.693], [5.6, 3.208, 24.465], [9.101, 3.204, 24.473], [2.1, 9.833, 22.982], [2.097, 8.46, 24.454], [0.35, 8.421, 22.501], [7.351, 7.166, 24.09], [0.35, 0.448, 22.695], [9.1, 4.576, 22.998], [7.36, 3.167, 22.512], [5.597, 8.462, 24.46], [2.368, 1.133, 17.279], [3.851, 8.421, 22.502], [3.516, 8.104, 15.689], [9.628, 0.799, 15.185], [7.626, 1.668, 15.017], [0.723, 6.671, 20.032], [5.668, 0.983, 18.211], [6.78, 8.489, 14.927], [7.355, 8.416, 22.504], [3.849, 5.694, 22.705], [0.182, 9.98, 18.874], [3.854, 0.447, 22.698], [5.6, 4.582, 22.995], [2.102, 3.207, 24.465], [5.576, 9.546, 20.985], [9.224, 1.828, 20.006], [0.16, 3.931, 18.697], [0.349, 7.168, 24.087], [7.149, 10.05, 18.764], [3.97, 8.521, 20.324], [9.099, 0.761, 24.511], [9.027, 9.748, 20.923], [7.352, 5.693, 22.704], [2.098, 4.58, 22.994], [3.852, 3.169, 22.508], [9.512, 5.739, 19.384], [2.828, 0.535, 11.24], [8.068, 4.576, 15.642], [2.447, 3.528, 17.169], [9.729, 1.911, 16.96], [6.338, 0.238, 14.188], [8.685, 7.468, 15.953], [5.174, 0.35, 16.408], [0.476, 4.191, 15.991], [7.797, 3.846, 13.55], [3.07, 7.207, 17.388], [2.872, 0.101, 15.255], [2.183, 5.58, 18.222], [7.748, 4.627, 18.71], [3.034, 8.808, 18.502], [9.883, 2.675, 14.095], [9.57, 6.09, 17.366], [0.771, 10.169, 15.153], [5.191, 6.84, 15.048], [7.956, 7.693, 12.051], [4.546, 5.885, 17.296], [9.159, 4.344, 20.9]]}, "structure_after_r2SCAN": {"cell_angstrom": [10.5, 10.5, 30.0], "elements": "O O O O O Si Si O Si Si Si Si O O O O O O Si O O O Si O Si Si O Si Si O O O O O O Si O O O O Si O O O O Si Si Si O O O Si Si Si O O O O O O O Si O O O Si O O Si Si O O Hf Hf O Hf Hf O Hf O O O O O Hf O O O O Hf O O Hf Hf Hf Hf Hf O Hf O O Hf Hf O O O O O O O O Hf O O Hf O Hf O O O O O Hf O O Hf O O O O O Hf O O O O Hf O Hf O O O Hf O Mg O O Th O Th Th O O Th Mg Th O O O O O O Th O O O", "tags": "1110001010101101001111000100110001011100111010110101001111011100011100002121211222111211111221211111222121112222222222212111111221222111211212221111111111111111111111", "positions_angstrom": [[7.335, 0.825, 9.834], [1.356, 7.802, 10.126], [9.181, 6.475, 13.891], [3.056, 2.138, 5.601], [9.836, 2.84, 7.894], [6.588, 8.017, 8.851], [9.447, 7.178, 12.465], [6.633, 6.939, 7.647], [2.846, 8.249, 9.671], [5.746, 5.693, 7.159], [4.366, 3.725, 14.125], [9.728, 3.36, 6.34], [9.253, 9.946, 10.84], [1.767, 2.45, 14.897], [7.892, 8.933, 8.696], [10.399, 8.491, 12.704], [4.562, 0.267, 6.769], [6.863, 2.815, 7.834], [6.712, 6.808, 11.717], [0.571, 0.547, 12.384], [6.969, 2.008, 12.279], [6.272, 7.269, 10.224], [1.737, 2.535, 6.435], [1.404, 1.349, 7.511], [3.181, 6.99, 7.014], [0.872, 6.252, 10.288], [0.522, 5.616, 8.843], [4.098, 9.515, 7.635], [9.845, 9.97, 12.337], [4.535, 2.117, 14.229], [2.936, 9.624, 8.787], [5.341, 8.984, 8.524], [10.031, 4.957, 6.465], [8.837, 10.437, 13.53], [1.696, 6.51, 6.613], [1.46, 1.373, 11.306], [3.693, 8.601, 11.019], [1.262, 4.749, 13.395], [3.284, 7.019, 8.649], [5.412, 4.876, 8.52], [0.764, 3.641, 14.466], [1.73, 2.861, 11.781], [5.526, 2.671, 10.136], [1.871, 3.975, 7.204], [4.007, 9.955, 13.346], [6.883, 3.196, 6.239], [2.237, 4.329, 12.165], [3.955, 10.04, 11.732], [3.531, 8.483, 6.512], [5.754, 4.555, 14.247], [0.426, 2.668, 5.479], [2.066, 6.209, 19.738], [5.512, 3.273, 8.634], [0.095, 1.511, 8.467], [10.114, 6.237, 11.308], [5.581, 7.106, 12.825], [2.073, 5.378, 10.959], [7.254, 5.291, 11.82], [6.562, 4.777, 6.11], [5.414, 0.201, 11.4], [0.609, 1.558, 9.969], [8.468, 10.241, 9.461], [9.449, 0.382, 8.369], [4.343, 6.039, 6.434], [8.344, 2.953, 5.632], [6.322, 1.479, 10.897], [3.495, 4.459, 15.308], [3.747, 4.21, 12.683], [0.892, 5.282, 7.305], [4.426, 1.811, 6.392], [4.299, 2.592, 7.815], [5.72, 2.302, 5.544], [7.331, 2.322, 24.001], [0.281, 3.384, 20.325], [2.078, 1.178, 24.42], [0.038, 8.944, 20.292], [3.83, 2.328, 24.0], [4.086, 0.785, 19.429], [8.878, 0.936, 18.213], [2.075, 6.432, 24.428], [0.328, 3.582, 22.422], [9.078, 8.872, 24.37], [5.792, 7.838, 19.508], [2.024, 9.847, 20.747], [4.215, 2.924, 20.328], [5.583, 1.178, 24.424], [4.39, 3.189, 18.348], [6.898, 7.096, 16.9], [2.013, 2.314, 19.952], [7.454, 3.512, 20.107], [8.838, 10.238, 16.508], [0.326, 6.107, 22.614], [3.826, 7.582, 23.998], [2.125, 0.52, 18.877], [9.079, 10.239, 22.892], [6.038, 6.181, 18.441], [7.28, 9.098, 20.236], [5.615, 4.661, 20.476], [9.189, 4.356, 17.005], [8.803, 7.882, 19.713], [9.076, 6.43, 24.431], [0.328, 2.325, 24.001], [5.58, 10.243, 22.895], [5.981, 2.115, 20.36], [5.578, 6.434, 24.428], [3.336, 7.081, 20.166], [7.343, 2.446, 18.151], [1.997, 4.875, 20.694], [7.331, 0.857, 22.603], [5.578, 3.62, 24.375], [9.079, 3.616, 24.384], [2.077, 10.246, 22.892], [2.075, 8.873, 24.364], [0.327, 8.833, 22.411], [7.329, 7.579, 24.0], [0.327, 0.86, 22.606], [9.078, 4.989, 22.909], [7.338, 3.58, 22.422], [5.574, 8.874, 24.37], [2.415, 1.467, 17.202], [3.829, 8.834, 22.412], [3.544, 8.342, 15.634], [9.704, 1.054, 15.134], [7.684, 1.875, 14.928], [0.697, 7.061, 19.914], [5.631, 1.319, 18.131], [6.81, 8.696, 14.82], [7.333, 8.829, 22.414], [3.827, 6.106, 22.615], [0.155, 10.354, 18.796], [3.832, 0.86, 22.608], [5.578, 4.994, 22.906], [2.08, 3.619, 24.376], [5.57, 9.927, 20.91], [9.208, 2.22, 19.93], [0.173, 4.283, 18.6], [0.326, 7.581, 23.998], [7.121, 10.415, 18.696], [3.95, 8.952, 20.218], [9.077, 1.173, 24.422], [8.999, 10.132, 20.833], [7.33, 6.106, 22.614], [2.075, 4.992, 22.904], [3.83, 3.582, 22.418], [9.502, 6.115, 19.255], [2.85, 0.586, 11.182], [8.033, 4.781, 15.565], [2.428, 3.829, 17.104], [9.732, 2.216, 16.89], [6.368, 0.412, 14.157], [8.708, 7.833, 15.817], [5.185, 0.57, 16.367], [0.481, 4.444, 15.866], [7.801, 3.955, 13.51], [3.089, 7.526, 17.346], [2.891, 0.25, 15.242], [2.192, 5.912, 18.156], [7.747, 4.975, 18.627], [2.964, 9.184, 18.391], [9.916, 2.886, 13.971], [9.579, 6.407, 17.232], [0.772, 10.31, 15.223], [5.211, 7.006, 15.006], [8.025, 7.775, 11.962], [4.547, 6.141, 17.237], [9.147, 4.741, 20.811]]}, "run_times": ["melt and quench of 2 cells with the learned potential PET-MAD, 64 runs (166 atoms): 3,061 to 6,061 s each on 4 vCPUs (AMD EPYC, Intel Xeon).", "r²SCAN relaxation, 127 runs (166 atoms): 162 to 914 s each on 16 vCPUs (AMD EPYC, Intel Xeon).", "HSE06 single point, 4 runs (166 atoms): 492 to 948 s each on 16 vCPUs (AMD EPYC, Intel Xeon)."]}